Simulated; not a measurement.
{"formula": "CaNiCoF6", "space_group": "P4_2nm", "property": "surface energy and band edges", "of": {"face": "(1 0 0)", "termination": "2 F, with F at 0.13 Å beneath it as cut"}, "method": {"name": "r²SCAN+U (U = 2.4 eV on Ni and 2.3 eV on Co) on a slab, with HSE06 for the band edges that are marked so", "program": "dft", "known_error": "Magnets with a gap are untested, and on ten faces of other crystals ionisation energies were on average 0.8 eV too low in r²SCAN and 0.4 eV off in HSE06, and up to 1.7 and 1.1 too low. No slab in those tests had a U."}, "notes": ["The slab was started in the crystal's magnetic order, and no other was tried at the face.", "The band edges are the crystal's own, and leave out the face's states in the gap.", "The moments are sizes, for each element's outermost atoms, however deep those lie. Each is within a sphere whose radius is about 0.4 of its atom's shortest bond, so a change in that bond at the face changes the value by that alone.", "The cut breaks 4.2 Ca–F (2.20 Å), 4.2 Co–F (2.04 Å) and 4.2 Ni–F (2.02 Å) bonds per nm², for the two new faces together.", "The slab is bare and stoichiometric. A learned potential (PET-OMat) chose its cut and starting positions, from which r²SCAN+U relaxed it, with its middle held. A reconstruction may have been missed.", "The remaining notes are on the crystal's structure and ground state.", "In our tests on five chlorides and bromides, the gap in r²SCAN with a U was up to 1.5 eV too narrow. We have tested no fluoride, whose gap may be several eV too narrow.", "r²SCAN+U can choose the wrong magnetic order, or give one to a crystal that really has none."], "caution": "Some of these results are doubtful; see the notes after them.", "values": {"surface_energy_J_per_m2": 0.7, "ionisation_energy_eV": 7.71, "electron_affinity_eV": 3.62, "ionisation_energy_hse06_eV": 8.23, "electron_affinity_hse06_eV": 2.96, "gap_at_face_eV": 3.83, "filled_surface_states_above_valence_top_eV": 0.26, "tensile_surface_stress_averaged_over_directions_N_per_m": 0.4, "outer_atoms_move_out_from_slab_middle_A": {"F": 0.04}, "moment_within_spheres_of_topmost_atoms_μB": {"Ni": 1.71, "Co": 2.55}, "their_moment_within_spheres_in_the_crystal_μB": {"Ni": 1.75, "Co": 2.65}}, "structure": {"cell": {"a": 4.86, "c": 9.736}, "sites": [["Ca", "2a", 0, 0, 0], ["Ni", "2a", 0, 0, 0.3329], ["Co", "2a", 0, 0, 0.6681], ["F", "4c", 0.1794, 0.1794, 0.4978], ["F", "4c", 0.2036, 0.2036, 0.1806], ["F", "4c", 0.2072, 0.2072, 0.8228]], "relaxed_in": "r²SCAN+U (U = 2.4 eV on Ni and 2.3 eV on Co)", "starting_structure": "a calculated one from the Alexandria database", "slab": {"atoms": 90, "thickness_A": 24.3, "surface_cell": {"a": 4.86, "b": 9.74, "gamma": 90.0}}}, "ground_state": {"method": "r²SCAN+U", "program": "dft", "energy_above_hull_meV_per_atom": 45, "magnetic_order": "ferrimagnetic"}, "notes_on_the_results": {"notes": ["In HSE06 the crystal and the slab may have their open shells in different states, so its band edges are less sure.", "In the slab's middle, the orbitals that have a U started from the crystal's own filling. Near its faces they went on from a thinner slab's, which had started from that too. The free atoms were slightly shaken. Some or all of the outer Co ions ended in another filling than the crystal's. The outer ions' other fillings weren't searched, and one may lie lower."]}, "run_times": {"this_property": ["The learned potential PET-OMat, first guess at the structure, which DFT may not use (18 atoms): 12 s on 4 vCPUs (Intel Xeon).", "The learned potential PET-OMat, screening and relaxations of candidate slabs, 4 runs: from 62 s (at most 96 atoms, 1 face) to 3.7 min (at most 96 atoms, 12 faces) on 16 vCPUs, summing to 8.7 min.", "r²SCAN+U relaxation in a fixed cell, 9 runs (spin-polarised): from 38 s (18 atoms, 75 k-points, 5 steps) to 26 min (90 atoms, 6 k-points, cell with vacuum, 14 steps) on 16 vCPUs, summing to 50 min.", "r²SCAN+U single point, 3 runs (18 atoms, spin-polarised): from 35 s (75 k-points) to 62 s (63 k-points) on 4 vCPUs (Intel Xeon), summing to 2.2 min.", "r²SCAN+U single point, 10 runs (spin-polarised, cell with vacuum): from 27 s (36 atoms, 9 k-points) to 5.3 min (90 atoms, 15 k-points) on 16 vCPUs (Intel Xeon), summing to 21 min.", "r²SCAN+U single point with band energies, 3 runs (spin-polarised, cell with vacuum): from 1.7 min (54 atoms, 25 k-points, bands at 38 k-points) to 16 min (90 atoms, 15 k-points, bands at 22 k-points) on 16 vCPUs, summing to 20 min.", "r²SCAN+U single point with band energies, 2 runs (18 atoms, bands at 1 k-point, spin-polarised): 23 s (32 k-points) and 35 s (75 k-points) on 4 vCPUs (Intel Xeon).", "HSE06 single point with band energies (18 atoms, 32 k-points, bands at 1 k-point, spin-polarised): 79 s on 16 vCPUs (AMD EPYC).", "HSE06 single point, unfinished (54 atoms, 4 k-points, spin-polarised, cell with vacuum): 6.7 h on 16 vCPUs (Intel Xeon).", "HSE06 single point, 2 runs (spin-polarised, cell with vacuum): 19 min (36 atoms, 9 k-points) and 3.5 h (54 atoms, 6 k-points) on 16 vCPUs (Intel Xeon).", "Together these used 195 vCPU-hours.", "These runs were for 3 cuts of its faces together."]}}